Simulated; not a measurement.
{"formula": "Co2PaO4", "space_group": "Imma", "property": "relaxed structure and formation energy", "method": {"name": "r²SCAN+U (U = 2.3 eV on Co)", "program": "dft", "known_error": "On oxides and halides with a U in our tests, it missed measured formation enthalpies by 0.03 eV per atom and volumes by 1% on average."}, "notes": ["A learned potential took the relaxation's first steps, and DFT finished it. No distortion of lower symmetry was looked for, except any that an order of spins or orbitals brings, so the crystal may be unstable against one.", "The values with spin–orbit coupling rest on a further run, with no atom moved and the spins started along c. All the others leave it out. With Pa to Cm we haven't tested the coupling's effect on the formation energy against measurement, and it can differ much between functionals and between programs.", "The hull is built from a list of measured and predicted phases of these elements, in the same method. Most of those were relaxed by a learned potential and then loosely by DFT, which in a few left the potential's cell as it was.", "The energies of the metals with a U, and of O₂, F₂ and Cl₂, each have a shift that is fitted to measured formation enthalpies.", "A label such as Co1 counts that element's sites, in the structure's order.", "The formation energy is relative to Co's fitted energy, tetragonal Pa and O₂'s fitted energy.", "Our list of phases has no other structure of this formula, so none was compared.", "Few compounds of Pa have been made, so a missing competing phase is likelier than usual.", "Protactinium has no stable isotope, so this crystal is radioactive.", "In our tests on oxides, the gap in r²SCAN with a U missed measured ones by 0.5 eV on average, and was about as often too wide as too narrow.", "r²SCAN+U can choose the wrong magnetic order, or give one to a crystal that really has none.", "With a U, an order of the d orbitals can distort a crystal far more than it really does."], "caution": "Some of these results are doubtful; see the notes after them.", "values": {"formation_energy_eV_per_atom": -2.374, "energy_above_hull_meV_per_atom": 131, "band_gap_eV": 0.87, "gap_is_direct": false, "least_direct_gap_eV": 0.98, "density_g_per_cm3": 8.63, "volume_Å3_per_atom": 11.35, "magnetic_order": "ferromagnetic", "kind_of_order_is_decided_in_this_method": true, "net_moment_μB_per_formula_unit": 5.0, "formation_energy_with_spin_orbit_eV_per_atom": -2.385, "band_gap_with_spin_orbit_eV": 0.83, "dimensions_of_bonding": 3, "is_polar": false, "nearest_neighbours_Å": {"Co–O": 2.09, "Pa–O": 2.18}, "neighbours": {"Co1": "6 O (2 at 2.14 and 4 at 2.21 Å) [CoO₆ octahedron, angles 74 to 106°]", "Co2": "6 O (2 at 2.09 and 4 at 2.18 Å) [CoO₆ octahedron, angles 71 to 109°]", "Pa": "8 O at 2.18 to 2.53 Å", "O1": "3 Co (1 at 2.14 and 2 at 2.18 Å) and 2 Pa at 2.20 and 2.53 Å", "O2": "3 Co (1 at 2.09 and 2 at 2.21 Å) and 2 Pa at 2.18 and 2.45 Å"}, "shortest_distances_of_other_pairs_Å": {"Co–Co": 2.96, "Co–Pa": 2.98, "Pa–Pa": 3.76}, "lowest_mixture_of_other_formulas": [{"formula": "Pa2O5", "space_group": "R-3m", "share_of_atoms": 0.5, "formation_energy_eV_per_atom": -3.954, "structure_is_from": "our own calculations"}, {"formula": "CoO", "space_group": "P6_3mc", "share_of_atoms": 0.429, "formation_energy_eV_per_atom": -1.233, "structure_is_from": "the Materials Project"}, {"formula": "Co", "share_of_atoms": 0.071}], "energy_above_that_mixture_meV_per_atom": 131}, "structure": {"cell": {"a": 6.885, "b": 6.885, "c": 6.707}, "sites": [["Co", "4a", 0, 0, 0], ["Co", "4c", 0.25, 0.25, 0.25], ["Pa", "4e", 0, 0.25, 0.6377], ["O", "8h", 0, 0.0652, 0.3115], ["O", "8i", 0.1931, 0.25, 0.9445]], "relaxed_in": "r²SCAN+U (U = 2.3 eV on Co)", "before_relaxation": {"source": "a calculated one from the Alexandria database", "space_group": "I4_1/amd", "origin_choice": 2, "cell": {"a": 6.925, "c": 6.718}, "sites": [["Co", "8c", 0, 0, 0], ["Pa", "4b", 0, 0.25, 0.375], ["O", "16h", 0, 0.0609, 0.6904]]}}, "notes_on_the_results": {"notes": ["The crystal's relaxation began in space group I4_1/amd with 14 atoms in the primitive cell, and didn't keep that symmetry.", "Through its 6 O, each Co shares faces with 2 Pa, edges with 6 Co, and corners with 6 Pa. Through its 8 O, Pa shares faces with 4 Co, edges with 4 Pa, and corners with 12 Co.", "The CoO in the mixture lies 4 meV per atom below its usual form, which is in space group Fm-3m (COD 1533087).", "The lowest calculated mixture of competing phases rests on the fitted energy of Co, with which that metal's compounds are usually off by 0.1 eV for each of its atoms, and seldom by over 0.3. Alloys and other metal-rich compounds of Co are left out in r²SCAN+U, and one of them might lower the mixture.", "Occupations of the d shells' natural orbitals, out of 1 for each spin, with U = 2.3 eV on Co: Co2, majority 1.00 × 2, 0.99 × 3 and minority 0.99, 0.98, 0.13, 0.11, 0.10; Co1, majority 0.99 × 4, 0.94 and minority 0.97, 0.92, 0.83, 0.07, 0.06.", "The electrons with a U may settle in several states, and this is the lowest that a search found in this cell. The orbitals with a U have less symmetry than the starting structure, and the atoms were free to follow.", "The band gap runs from the top of the valence bands at the zone-boundary point k = (0.5, 0, 0.5) in the minority spin to the bottom of the conduction bands at Γ in the other. The least direct gap within one spin lies at Γ. Here k is in the reciprocal axes of the conventional cell."]}, "run_times": {"relaxation_and_ground_state": ["The learned potential PET-OMat, first guess at the structure, which DFT may not use (14 atoms): 11 s on 4 vCPUs (AMD EPYC).", "r²SCAN+U single point, 17 runs: from 9 s (14 atoms, 32 k-points, spin-polarised, light settings) to 49 s (28 atoms, 36 k-points, spin-polarised, light settings) on 4 vCPUs (AMD EPYC), summing to 6.3 min.", "r²SCAN+U single point, 4 runs (spin-polarised): from 13 s (14 atoms, 256 k-points) to 16 s (28 atoms, 48 k-points, light settings) on 16 vCPUs (AMD EPYC), summing to 59 s.", "r²SCAN+U search for the lowest filling of the orbitals, 3 runs (14 atoms, 3×3×3 k-mesh, spin-polarised, light settings): 8 to 94 s each on 4 vCPUs (AMD EPYC), summing to 2.1 min.", "r²SCAN+U relaxation, 3 runs (spin-polarised): from 14 s (14 atoms, 108 k-points, 2 steps) to 8.9 min (28 atoms, 128 k-points, 7 steps) on 16 vCPUs (AMD EPYC), summing to 9.9 min.", "r²SCAN+U single point with band energies, 3 runs (14 atoms, 256 k-points, spin-polarised): from 14 s (bands at 23 k-points) to 29 s (bands at 158 k-points) on 16 vCPUs (AMD EPYC), summing to 60 s.", "r²SCAN+U single point with band energies (14 atoms, 72 k-points, bands at 13 k-points, spin-polarised): 20 s on 4 vCPUs (AMD EPYC).", "r²SCAN+U+SOC single point with band energies (14 atoms, 72 k-points, bands at 13 k-points): 45 s on 16 vCPUs (AMD EPYC).", "Together these used 4.0 vCPU-hours."]}}